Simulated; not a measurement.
{"formula": "NaInSe2", "space_group": "R-3m", "property": "relaxed structure and ground state", "method": {"name": "r²SCAN+D3", "program": "dft", "in_general": "The crystal is relaxed with density functional theory in a plane-wave PAW code, using r²SCAN+D3, with spin. That is r²SCAN, a meta-GGA functional, with the D3(BJ) correction for dispersion forces. DFT starts from a learned potential's guess (PET-MAD or PET-OMat) where that lies near the starting structure, and from the starting structure too where the guess goes far. A few collinear magnetic orders are tried wherever a moment survives, and the relaxation keeps the starting symmetry unless such an order lowers it. All this is at 0 K, for perfectly ordered crystals, without zero-point energy, spin–orbit coupling or a Hubbard U. D3 adds an attraction between pairs of atoms, whose strength goes by their elements and their numbers of neighbours. It is used with Becke–Johnson damping and without its three-body term. D4 has one, but its pair terms differ too, since they depend on charges and have other fitted numbers. In the binding between layers, chains or molecules, that difference outweighed the triples in about half of 38 crystals that we compared. For some elements the pairs' strength can change abruptly with the number of neighbours, which put steps of up to 75 meV per atom in the energies of their measured crystals as we scaled the cells. Such steps turned up with Cr, Mn, Fe, Co, Ni, Ge, Mo, Tc, Ru, Pd, In, Sn, W, Re, Tl and Pb, though seldom with some of them."}, "notes": ["The dispersion term of r²SCAN+D3 can change abruptly with an atom's number of neighbours. As we scaled measured crystals' cells, this put steps of up to 5 meV per atom in the energies of some with In. We didn't check this crystal or its elements' references for such a step. One could make its cell and energy wrong."], "values": {"volume_Å3_per_atom": 23.51, "density_g_per_cm3": 5.22, "formation_energy_eV_per_atom": -1.033, "band_gap_eV": 1.5, "least_direct_gap_eV": 1.76, "magnetic_order": "none"}, "structure": {"cell": {"a": 3.973, "c": 20.643}, "sites": [["Na", "3a", 0, 0, 0], ["In", "3b", 0, 0, 0.5], ["Se", "6c", 0, 0, 0.2414]], "relaxed_in": "r²SCAN+D3", "starting_structure": "a measured one from the Crystallography Open Database", "before_relaxation": {"space_group": "R-3m", "cell": {"a": 3.972, "c": 20.89}, "sites": [["Na", "3a", 0, 0, 0], ["In", "3b", 0, 0, 0.5], ["Se", "6c", 0, 0, 0.24]]}}, "measured": ["Measured at an unlisted temperature: a = 3.972 Å and c = 20.890 Å (Hoppe et al., Zeitschrift für anorganische und allgemeine Chemie 309, 49, 1961; COD 1537426). The relaxed volume is 1.1% smaller. In the measured cell, the relaxed fractional coordinates put every atom within 0.03 Å of its measured place."], "notes_on_the_results": {"notes": ["Relaxed NaInSe₂: space group R-3m, 4 atoms in the primitive cell, 23.51 Å³ per atom, 5.22 g/cm³", "Neighbours: Na has 6 Se at 2.98 Å [NaSe₆ octahedron, angles 84 to 96°]. In has 6 Se at 2.76 Å [InSe₆ octahedron]. Se has 3 In at 2.76 Å and 3 Na at 2.98 Å. The shortest Na–Na distance is 3.97 Å and In–In 3.97 Å.", "Formation energy: −1.033 eV per atom, from bcc Na (space group Im-3m), fcc In (space group Fm-3m, not its usual form) and trigonal Se (space group P3_121).", "Magnetism: no moments survive from a start with parallel spins.", "Band gap (r²SCAN+D3): 1.50 eV, indirect, from a point near k = (0, 0.12, 1.06) to the zone-boundary point k = (0, 0.5, 1). The least direct gap is 1.76 eV, at the zone-boundary point k = (0, 0.5, 1). Here k is in the reciprocal axes of the conventional cell."]}, "run_times": {"this_calculation": ["r²SCAN+D3 single point, 2 runs (4 atoms): 5 s (500 k-points) and 8 s (108 k-points, spin-polarised) on 4 vCPUs (Intel Xeon).", "r²SCAN+D3 relaxation (4 atoms, 108 k-points, 7 steps): 13 s on 4 vCPUs (Intel Xeon).", "r²SCAN+D3 single point with band energies, 3 runs (4 atoms, 108 k-points): from 3 s (bands at 24 k-points) to 5 s (bands at 81 k-points) on 4 vCPUs (Intel Xeon), summing to 12 s.", "s-dftd3, D3 dispersion energies at several volumes (4 atoms): 1 s on 4 vCPUs (AMD EPYC).", "Together these used 2.6 vCPU-minutes."]}}